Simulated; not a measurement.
{"formula": "Sc4FeRu3", "space_group": "I4/mmm", "property": "magnetic moments under pressure", "method": {"name": "r²SCAN, from cells of slightly less and more volume with the shape and atoms relaxed, at 0 K", "program": "dft", "known_error": "In our tests of r²SCAN on three strongly magnetic metals, the net moment's fall with pressure was within 12% of the measured one in two of them, but three times too small in YFe₂, and in 29 crystals whose d ln m/d ln V was 1 or more, another meta-GGA found no magnetic order in half, and typically differed by a factor of two in the rest."}, "notes": ["The remaining notes are on the crystal's structure and ground state.", "r²SCAN puts the magnetic metals Cr, Fe and Co too low in energy beside many of their compounds, so one that has been made can seem unstable, most of all where that element is among its competing phases.", "r²SCAN can give a metal moments that are too large, or that the real one lacks, and can choose the wrong order."], "caution": "Some of these results are doubtful; see the notes after them.", "structure": {"cell": {"a": 4.537, "c": 12.851}, "sites": [["Sc", "8g", 0, 0.5, 0.1284], ["Fe", "2a", 0, 0, 0], ["Ru", "2b", 0, 0, 0.5], ["Ru", "4e", 0, 0, 0.2473]], "relaxed_in": "r²SCAN", "starting_structure": "a calculated one from the Alexandria database"}, "values": {"log_moment_slope_with_log_volume": 1.13, "hydrostatic_bulk_modulus_GPa": 131}, "ground_state": {"method": "r²SCAN", "program": "dft", "energy_above_hull_meV_per_atom": 61, "magnetic_order": "antiferromagnetic"}, "notes_on_the_results": {"notes": ["With 2% less and more volume (steps of 0.02 in ln V), and the shape and atoms relaxed, in the same magnetic order, the pressure changes by +2.73 and −2.51 GPa, which is a bulk modulus of 131 GPa. Each 1% of volume changes a by 0.30% and c by 0.40%.", "The integral of the spin density's size, which is 0.47 μB per atom, changes by −2.29% when squeezed and by +2.24% when stretched, so d ln m/d ln V is 1.13.", "Its elastic constants didn't settle whether the structure is mechanically stable, and these results are for it with its symmetry kept.", "The remaining notes are on the crystal's structure and ground state.", "In its magnetic order, a distortion strains the crystal by up to 0.8% and shifts atoms by up to 0.02 Å, which is averaged out in the structure that is given."]}, "run_times": {"this_property": ["r²SCAN relaxation in a fixed cell, 9 runs (16 atoms, 392 k-points, spin-polarised): from 58 s (2 steps) to 4.2 min (4 steps) on 16 vCPUs, summing to 22 min."]}}